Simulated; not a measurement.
{"formula": "K2ZrAs2S6", "space_group": "P-3", "property": "band gap under pressure", "method": {"name": "r²SCAN+rVV10, from cells of slightly less and more volume with the shape and atoms relaxed, at 0 K", "program": "dft", "known_error": "In our tests of r²SCAN on nine mostly stiff crystals without moments, the gap's dE/d ln V was on average 1.0 eV from the measured one and its dE/dP 7 meV per GPa, though a soft crystal's error per GPa can be many times that."}, "notes": ["The remaining notes are on the crystal's structure and ground state.", "The gap in r²SCAN+rVV10 is typically 20 to 30% too narrow, by our tests."], "caution": "Some of these results are doubtful; see the notes after them.", "values": {"gap_slope_with_pressure_meV_per_GPa": 4.8, "gap_slope_with_log_volume_eV": -0.16, "least_direct_gap_slope_with_log_volume_eV": -0.36, "hydrostatic_bulk_modulus_GPa": 33.5}, "structure": {"cell": {"a": 6.74, "c": 7.108}, "sites": [["K", "2d", "1/3", "2/3", 0.413], ["Zr", "1a", 0, 0, 0], ["As", "2d", "1/3", "2/3", 0.9359], ["S", "6g", 0.0955, 0.3388, 0.7787]], "relaxed_in": "r²SCAN+rVV10", "starting_structure": "a guess, made by putting other elements into another crystal's structure, and relaxing or resizing it with learned potentials"}, "ground_state": {"method": "r²SCAN+rVV10", "program": "dft", "energy_above_hull_meV_per_atom": 0, "band_gap_eV": 2.0, "magnetic_order": "none"}, "notes_on_the_results": {"notes": ["With 2% less and more volume (steps of 0.02 in ln V), and the shape and atoms relaxed, the pressure changes by +0.71 and −0.64 GPa, which is a bulk modulus of 33.5 GPa. Each 1% of volume changes a by 0.20% and c by 0.60%.", "The r²SCAN+rVV10 gap changes by +3 meV when squeezed and by −4 meV when stretched, so dE/d ln V is −0.16 eV and dE/dP is 4.8 meV per GPa.", "The least direct gap changes by +6 meV when squeezed and by −8 meV when stretched, so its dE/d ln V is −0.36 eV and its dE/dP is 10.8 meV per GPa.", "A slope of under 1 eV in the volume is within the method's error, so even its sign is unsure."]}, "run_times": {"this_property": ["r²SCAN+rVV10 relaxation in a fixed cell, 5 runs (11 atoms, 150 k-points): from 8 s (3 steps) to 56 s (5 steps) on 16 vCPUs (Intel Xeon), summing to 2.0 min.", "r²SCAN+rVV10 single point with band energies, 3 runs (11 atoms, 4×4×4 k-mesh, bands at 40 k-points): 6 s each on 16 vCPUs (Intel Xeon), summing to 18 s.", "Together these used 37 vCPU-minutes."]}}